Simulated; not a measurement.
{"formula": "BaCu2SiS4", "space_group": "I222", "property": "Raman spectrum", "method": {"name": "harmonic modes at Γ, from force constants, Born charges and Raman tensors by perturbation theory in r²SCAN, with Placzek's formula for a powder's areas at 532 nm and 300 K, off resonance", "program": "The DFT code, with our own scripts for the modes, their symmetries and their areas", "known_error": "In our tests on 40 insulators, half of 110 measured Raman lines were met within 1.4%, and nine in ten within 7%; the line of largest area was the one that is measured strongest in 8 of 10 crystals (whose spectra we took from memory), and no efficiency was set against a measured one."}, "notes": ["Strongest means of largest area. Widths aren't calculated, and a narrow line may stand taller.", "Only a few kinds of bond are examined in naming a mode's motion, so it may also stretch others.", "Copper's filled 3d levels lie too high in r²SCAN, which often makes the gap far too narrow, so the electrons' response may be several times too large.", "Stability away from Γ wasn't calculated.", "The remaining notes are on the crystal's structure and ground state.", "r²SCAN puts Cu's and Ag's filled d levels too high, so such a compound's gap is typically 0.6 to 1.1 eV too narrow, and can close."], "caution": "Some of these results are doubtful; see the notes after them.", "structure": {"cell": {"a": 6.107, "b": 7.279, "c": 8.046}, "sites": [["Ba", "2a", 0, 0, 0], ["Cu", "4j", 0, 0.5, 0.1627], ["Si", "2c", 0, 0, 0.5], ["S", "8k", 0.2029, 0.1678, 0.6554]], "relaxed_in": "r²SCAN", "starting_structure": "a calculated one, made by putting other elements into a structure from the Materials Project or the Crystallography Open Database and relaxing it with the learned potential PET-OMat"}, "values": {"lines_allowed_by_symmetry": 21, "strongest_line_cm-1": 380, "strongest_line_percent_of_area": 44, "strongest_line_efficiency_1e-9_per_cm_per_sr": 780, "total_efficiency_1e-9_per_cm_per_sr": 1800, "lines": [{"frequency_cm-1": 14, "symmetry": "B3", "area_percent_of_strongest": null, "kinetic_energy_and_motion": "Cu 87%"}, {"frequency_cm-1": 42, "symmetry": "B2", "area_percent_of_strongest": null, "kinetic_energy_and_motion": "Cu 74%, S 20%"}, {"frequency_cm-1": 54, "symmetry": "B3", "area_percent_of_strongest": 3, "kinetic_energy_and_motion": "Ba 55%, Cu 25%, S 18%"}, {"frequency_cm-1": 69, "symmetry": "B1", "area_percent_of_strongest": 2, "kinetic_energy_and_motion": "Cu 67%, Ba 26%"}, {"frequency_cm-1": 73, "symmetry": "B2", "area_percent_of_strongest": 1, "kinetic_energy_and_motion": "Ba 49%, Cu 26%, S 24%"}, {"frequency_cm-1": 107, "symmetry": "A", "area_percent_of_strongest": 33, "kinetic_energy_and_motion": "Cu 100%"}, {"frequency_cm-1": 125, "symmetry": "B1", "area_percent_of_strongest": "<1", "kinetic_energy_and_motion": "S 44%, Ba 40%"}, {"frequency_cm-1": 150, "symmetry": "B2", "area_percent_of_strongest": 2, "kinetic_energy_and_motion": "S 50%, Cu 21%, Si 16%"}, {"frequency_cm-1": 164, "symmetry": "B3", "area_percent_of_strongest": "<1", "kinetic_energy_and_motion": "S 86%"}, {"frequency_cm-1": 188, "symmetry": "B2", "area_percent_of_strongest": 2, "kinetic_energy_and_motion": "S 78%"}, {"frequency_cm-1": 205, "symmetry": "A", "area_percent_of_strongest": 9, "kinetic_energy_and_motion": "S 100%"}, {"frequency_cm-1": 226, "symmetry": "B3", "area_percent_of_strongest": 7, "kinetic_energy_and_motion": "S 54%, Si 29%, Cu 17%"}, {"frequency_cm-1": 250, "symmetry": "B1", "area_percent_of_strongest": 1, "kinetic_energy_and_motion": "S 91%"}, {"frequency_cm-1": 284, "symmetry": "B1", "area_percent_of_strongest": 8, "kinetic_energy_and_motion": "S 92%; stretches Cu–S"}, {"frequency_cm-1": 296, "symmetry": "A", "area_percent_of_strongest": 44, "kinetic_energy_and_motion": "S 100%; stretches Cu–S"}, {"frequency_cm-1": 353, "symmetry": "B3", "area_percent_of_strongest": 4, "kinetic_energy_and_motion": "S 60%, Cu 40%; stretches Cu–S"}, {"frequency_cm-1": 361, "symmetry": "B2", "area_percent_of_strongest": 6, "kinetic_energy_and_motion": "S 61%, Cu 37%; stretches Cu–S"}, {"frequency_cm-1": 380, "symmetry": "A", "area_percent_of_strongest": 100, "kinetic_energy_and_motion": "S 100%"}, {"frequency_cm-1": 493, "symmetry": "B3", "area_percent_of_strongest": 4, "kinetic_energy_and_motion": "Si 60%, S 40%; stretches Si–S"}, {"frequency_cm-1": 501, "symmetry": "B1", "area_percent_of_strongest": 1, "kinetic_energy_and_motion": "Si 63%, S 37%; stretches Si–S"}, {"frequency_cm-1": 502, "symmetry": "B2", "area_percent_of_strongest": "<1", "kinetic_energy_and_motion": "Si 63%, S 37%; stretches Si–S"}], "optical_modes_by_where_symmetry_allows_them": {"Raman": "4A", "Raman and infrared": "5B1 + 6B2 + 6B3"}, "mean_electronic_permittivity": 5.55}, "ground_state": {"method": "r²SCAN", "program": "dft", "energy_above_hull_meV_per_atom": 39, "magnetic_order": "none"}, "notes_on_the_results": {"notes": ["Its lines under 50 cm⁻¹ aren't counted among the strongest, in the shares or in the efficiencies. They lie close to the laser's own line, and their areas go nearly as the inverse square of an unsure frequency. As calculated, and in percent of the strongest line above 50 cm⁻¹, those areas are 4720 at 14 and 18 at 42 cm⁻¹.", "In the vibration at 380 cm⁻¹, with the largest move of an atom taken as 0.1 Å, the first-order changes of length include +0.10 Å for Si–S (2.14 Å long), −0.02 Å for Cu–S (2.19 Å long) and −0.06 to 0.00 Å for Ba–S (3.27 Å long).", "With a least direct gap of only 1.38 eV in r²SCAN, the Raman strengths are rough, and in our test a gap of 1.2 eV gave ZnO the wrong strongest line. They grow fast as a gap narrows, so any error in the gap shows in them, and a laser of 2.33 eV that is near the real gap, or above it, gives other strengths, by resonance.", "The lowest frequency is too near zero to tell whether the crystal would distort, since for such a vibration a real one under 20 cm⁻¹ can't be told from an imaginary one.", "The polar mode at 14 cm⁻¹ is so soft that a small error in the forces would move it far.", "Polar modes are given at their transverse frequencies, with only the Raman area that is scattered within about 15 cm⁻¹ of those. Their longitudinal and oblique waves scatter at other frequencies, up to 526 cm⁻¹, and are left out of the lines, the total and the shares.", "The remaining notes are on the crystal's structure and ground state.", "In a separate calculation of its elastic constants at 0 K, a strain lowered the structure's energy, so it came out mechanically unstable. These values are for it undistorted."]}, "run_times": {"this_property": ["r²SCAN DFPT Γ-point phonons, permittivity and Born charges with their ground state (8 atoms, 5×5×5 k-mesh, further k-points of its own for the field's response): 83 s on 16 vCPUs (Intel Xeon).", "r²SCAN DFPT Γ-point phonons with their ground state (8 atoms, 8×8×8 k-mesh): 83 s on 16 vCPUs (Intel Xeon).", "r²SCAN DFPT Raman tensors and χ⁽²⁾ with their ground state (8 atoms, 4×4×4 k-mesh, 6×6×6 k-mesh for the density and further k-points of its own for the field's response): 2.4 min on 16 vCPUs (Intel Xeon).", "Together these used 82 vCPU-minutes."]}}